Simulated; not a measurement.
{"formula": "In0.633Y0.367N", "space_group": "P6_3mc", "property": "random alloy", "of": {"alloy": "In1-xYxN", "x": 0.367}, "method": {"name": "r²SCAN on a special quasirandom cell of 120 atoms, at 0 K and without the entropy of mixing; the gap is HSE06's without spin–orbit coupling, self-consistent on one k-point, plus what a dense mesh adds in the end members, and with degenerate band edges averaged", "program": "The DFT code, and icet 4.0 for the arrangement", "known_error": "In our tests on 14 alloys of tetrahedral semiconductors, the gap (with spin–orbit coupling, where that was calculated) was on average 0.2 eV narrower than the measured one (mostly at low temperature)."}, "notes": ["The distances are means over each shared site's 4 nearest atoms.", "The formation energy is relative to hcp Y (ferromagnetic in r²SCAN, unlike the real metal; the moments lower that metal by about 40 meV per Y atom), tetragonal In and N₂ molecules."], "values": {"band_gap_eV": 1.81, "band_gap_with_spin_orbit_eV": 1.81, "gap_type": "direct", "valence_top_at": "Γ", "conduction_bottom_at": "Γ", "bowing_at_this_x_eV": null, "end_members_gaps_in_this_structure_eV": {"InN": 0.67}, "mixing_energy_meV_per_atom": 58.4, "interaction_parameter_eV_per_shared_site": 0.503, "formation_energy_eV_per_atom": -0.685, "density_g_per_cm3": 6.04, "volume_Å3_per_atom": 16.41, "volume_above_vegards_law_percent": 1.0, "mean_nearest_neighbour_distances_Å": {"In–N": 2.18, "Y–N": 2.26}}, "structure": {"cell": {"a": 3.668, "c": 5.634}, "sites": [[{"In": 0.633, "Y": 0.367}, "2b", "1/3", "2/3", 0], ["N", "2b", "1/3", "2/3", 0.3937]], "relaxed_in": "r²SCAN", "starting_structure": "one between the relaxed InN and YN, both begun in the structure of InN, which is a measured one from the Crystallography Open Database"}, "ground_state": {"method": "r²SCAN", "program": "dft", "energy_above_hull_meV_per_atom": 97}, "notes_on_the_results": {"notes": ["The bowing has no value, since the end members' structures differ too much. Taken as they stand, the gaps would give −1.52 eV.", "That figure is of the gap at Γ, which is 0.67 eV in InN and 2.82 in YN.", "In the form that it relaxes to, YN has a gap of 1.69 eV.", "YN relaxes far from this structure, into space group P6_3/mmc, and the mixing energy and Vegard's law are taken from that form.", "Among measured and predicted phases the hull is of InN (P6_3mc) and YN (Fm-3m), and lies 39 meV per atom below those end members.", "The structure is the supercell's average, in InN's symmetry, and the atoms lie up to 0.22 Å from its sites. A learned potential took the relaxation's first steps, and DFT finished it."]}, "run_times": {"this_property": ["r²SCAN single point, 4 runs (4 atoms): from 3 s (600 k-points, light settings) to 9 s (240 k-points) on 4 vCPUs (AMD EPYC), summing to 21 s.", "r²SCAN relaxation (4 atoms, 847 k-points, 5 steps): 7 s on 4 vCPUs (AMD EPYC).", "r²SCAN relaxation (4 atoms, 4,332 k-points, 3 steps): 8 s on 16 vCPUs (AMD EPYC).", "r²SCAN single point with band energies, 2 runs (4 atoms, 847 k-points): 3 s (bands at 3 k-points) and 6 s (bands at 300 k-points) on 4 vCPUs (AMD EPYC).", "The learned potential PET-MAD, first guess at the structure, which DFT may not use (4 atoms): 14 s on 4 vCPUs (AMD EPYC).", "r²SCAN single point, 3 runs (4 atoms): from 7 s (180 k-points, spin-polarised) to 9 s (108 k-points, spin-polarised) on 4 vCPUs (AMD EPYC), summing to 24 s.", "r²SCAN relaxation, 5 runs (4 atoms): from 5 s (100 k-points, 2 steps) to 10 s (75 k-points, 11 steps) on 4 vCPUs (AMD EPYC), summing to 37 s.", "r²SCAN relaxation (120 atoms, 2×2×2 k-mesh, 5 steps): 1.7 min on 16 vCPUs (AMD EPYC).", "r²SCAN single point with band energies, 5 runs (4 atoms): from 4 s (180 k-points, bands at 8 k-points) to 7 s (180 k-points, bands at 89 k-points) on 4 vCPUs (AMD EPYC), summing to 24 s.", "r²SCAN single point with band energies (120 atoms, 1 k-point, bands at 1 k-point): 21 s on 16 vCPUs (AMD EPYC).", "The learned potential PET-MAD, relaxations of the shaken end members, with the choice of their supercell (120 atoms): 86 s on 4 vCPUs (AMD EPYC).", "HSE06 single point with band energies, 4 runs (4 atoms, bands at 2 k-points): from 9 s (30 k-points) to 15 s (320 k-points) on 16 vCPUs (AMD EPYC), summing to 47 s.", "icet and the learned potential PET-MAD, search for a special quasirandom structure, and its relaxation to start DFT from (120 atoms): 2.0 min on 4 vCPUs (AMD EPYC).", "r²SCAN+SOC single point with band energies, 2 runs (4 atoms, 30 k-points, bands at 2 k-points): 7 s each on 4 vCPUs (AMD EPYC).", "HSE06 single point with unfolded bands (120 atoms, 1 k-point, bands at 1 k-point): 21 min on 16 vCPUs (AMD EPYC).", "Together these used 6.7 vCPU-hours.", "Its runs, timed or not, include those on its pure end members."]}}